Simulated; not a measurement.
{"title": "The residual resistivity of NiSi2 (fluorite) with Cu on sites of Si, 2.9 for each 100 of all its sites, which is 4% of its Si sites", "composition, at.%": {"Ni": 33.3, "Si": 63.8, "Cu": 2.9}, "the perfect crystal": "NiSi2 (fluorite), Fm-3m (225)", "series": ["The residual resistivity of NiSi2 (fluorite) with Cu on sites of Si", "The residual resistivity of NiSi2 (fluorite) with defects, about 3 for each 100 of all the crystal's sites", "The residual resistivity of silicides with Cu on sites of Si, about 3 for each 100 of all the crystal's sites"], "method": "The Kubo–Greenwood formula, summed by our own script on the levels and velocities of plane-wave PAW DFT in VASP 6.6.1, in r²SCAN, PBEsol and LDA, all on structures that PBEsol relaxed at 400 eV on 2×2×2 k-points. Each method has one self-consistent run on each cell, on 8 other inequivalent k-points, at 400 eV, with a Gaussian smearing of 0.1 eV and the PBE PAW datasets Si, Ni and Cu. These cells have no spin, since PBEsol, begun with parallel moments, had kept none over 0.15 μB by the end of its relaxation, though its iterations can lose weak ones. A periodic cell conducts perfectly by itself, so each one's conductivity, as a mean over directions, was summed with an added scattering rate η of 0.1 to 0.5 eV (a Lorentzian's half width), and fitted to 1/(ρ + aη) + cη. The result is the cells' mean ρ, and the extrapolation is our own. The atoms are at rest, so it leaves out phonons, as well as grain boundaries, surfaces, spin–orbit coupling and localisation beyond the cell.", "structures found by": "Three supercells of different shapes each had 69 Ni and 138 Si sites. In each, 6 random Si atoms were replaced by Cu. Each cell was shaken and relaxed on the learned potential PET-MAD, and PBEsol then relaxed its atoms and its cell. The disorder is frozen in, and wasn't annealed. We didn't calculate whether the crystal would hold so much, or would hold it in this form, so a real film may instead have other defects, clusters or a second phase.", "our tests": "We compared about 680 of our results with about 3 defects for each 100 sites, in PBEsol, with the dilute limit by another method and program, which they needn't match exactly. In hosts with ample carriers, about 530 defects with no spin gave a median of 0.99 times that limit, with four fifths between 0.78 and 1.22 times, and all between 0.3 and 2.5. Another 70 weak scatterers, whose limit is under 5 µΩ·cm, gave 0.8 to 2.3 times, and 34 that were run with spin 0.2 to 1.9. In semimetals and other hosts with few carriers, 46 gave 0.1 to 3.3 times. That leaves out the cases that we call unresolved and ten whose guests lay in another place, and no larger amount was compared. The functionals share these errors, so their spread is no bound on them.", "lab check": "This method narrowly passed its lab check on crystals. r²SCAN (or PBEsol, for three with moments) was off by a factor of 1.32 on average, where our limit for passing is 1.35, against the measured residual resistivities of 21 crystals with 2 to 26% of vacancies or solutes. It gave 0.6 to 1.3 times the measured value, but 3.5 times for one nitride whose perfect crystal is unstable. It put in the right order all ten pairs that differ only in amount, and whose measured values differ by over 20%. None had interstitials or exchanged atoms, and none was of NiAl, TiN, Ru, Mo, Rh or Ir.", "doubts": ["Some of these results are doubtful; see the notes after them."], "results": {"PBEsol": {"the same for the perfect crystal, which should give zero, µΩ·cm": 0.9, "states at the Fermi level, per eV and atom": 0.28, "the perfect crystal's states there": 0.31}, "LDA": {"the same for the perfect crystal, which should give zero, µΩ·cm": 0.8, "states at the Fermi level, per eV and atom": 0.28, "the perfect crystal's states there": 0.31}}, "the methods' range, as % of their mean": 9, "the resistivity over the number of defects for each 100 of all the sites, µΩ·cm": {"PBEsol": 5.1, "LDA": 5.1}, "each element's rough share of the states at the Fermi level within the atoms' spheres, in r²SCAN, %": {"Ni": 66, "Si": 32, "Cu": 2}, "the relaxed cells, in PBEsol": {"density, g/cm³": 5.05, "the perfect crystal's density, g/cm³": 4.87, "swelling over the perfect crystal with as many sites, % by volume (unsure by 0.5 points or more)": -1.1, "the largest principal strain of any cell against the perfect crystal, at equal volumes, % (unsure by up to 2 points)": 0.4, "rms move of the atoms from their sites, Å": 0.07, "shortest and typical distance from an atom of the first element to the nearest of the second, Å": {"Cu–Cu": [2.66, 3.59], "Cu–Ni": [2.44, 2.45], "Cu–Si": [2.51, 2.56], "Ni–Ni": [3.59, 3.71], "Ni–Si": [2.23, 2.31], "Si–Si": [2.61, 2.66]}}, "the first cell": {"vectors, Å": [[5.347, -8.018, 8.054], [-10.766, -8.076, -2.694], [8.059, -8.049, -10.797]], "atoms, Å": [["Si", 4.02, -12.09, -6.76], ["Si", 4.01, -12.19, -9.47], ["Si", 6.73, -9.38, -6.77], ["Si", 6.71, -9.4, -9.45], ["Si", -1.26, -14.77, -9.44], ["Si", 1.3, -17.49, -6.73], ["Si", 4.02, -14.75, -4.11], ["Si", 4.0, -14.76, -6.86], ["Si", 6.7, -12.06, -4.08], ["Si", 6.73, -12.06, -6.73], ["Si", -1.37, -17.46, -6.78], ["Si", -1.37, -17.47, -9.44], ["Si", 1.32, -14.76, -6.85], ["Si", 3.99, -17.44, -4.1], ["Si", 6.68, -14.75, -1.38], ["Si", 6.7, -14.75, -4.08], ["Si", 9.39, -12.06, -3.97], ["Si", 1.32, -17.44, -4.08], ["Si", 6.7, -17.47, -1.41], ["Si", 4.03, -6.71, -6.76], ["Si", 9.37, -14.63, -1.38], ["Si", 1.31, -20.1, -1.37], ["Si", 1.21, -20.12, -4.06], ["Si", 3.99, -17.43, -1.4], ["Si", -1.37, -12.07, -9.44], ["Si", 1.35, -9.44, -6.74], ["Si", -1.37, -14.76, -6.76], ["Si", 1.33, -12.09, -3.97], ["Si", 1.32, -12.08, -6.73], ["Si", 4.05, -9.36, -4.08], ["Si", 4.01, -9.4, -6.78], ["Si", -4.06, -14.76, -6.77], ["Si", -4.05, -14.77, -9.45], ["Si", -1.39, -12.05, -6.7], ["Si", 1.31, -14.77, -4.12], ["Si", 3.95, -12.08, -1.38], ["Si", 4.02, -12.07, -4.09], ["Si", 6.68, -9.38, -1.38], ["Si", 6.68, -9.34, -4.1], ["Si", -1.4, -14.83, -4.1], ["Si", 1.33, -17.35, -1.37], ["Si", 4.03, -14.79, 1.34], ["Si", 4.05, -14.78, -1.42], ["Si", 6.64, -12.06, 1.32], ["Si", 6.75, -12.05, -1.39], ["Si", -1.37, -17.42, -1.37], ["Si", -1.39, -17.54, -4.08], ["Si", 1.32, -14.66, -1.38], ["Si", 6.64, -14.76, 1.32], ["Si", -6.75, -12.09, -6.77], ["Si", 9.36, -12.03, 1.2], ["Si", -4.05, -9.36, -6.74], ["Si", -4.07, -12.07, -6.76], ["Si", -1.35, -9.41, -4.03], ["Si", -1.35, -9.41, -6.73], ["Si", 1.34, -6.72, -4.06], ["Si", -1.37, -12.09, -4.06], ["Si", 1.33, -9.51, -1.35], ["Si", 1.34, -9.39, -4.06], ["Si", 4.01, -6.7, -1.35], ["Si", 4.01, -6.69, -4.08], ["Si", -4.06, -12.09, -4.06], ["Si", -1.38, -14.76, -1.39], ["Si", 4.01, -9.38, 1.33], ["Si", 4.01, -9.38, -1.38], ["Si", -4.04, -14.75, -1.36], ["Si", -4.06, -14.76, -4.06], ["Si", -1.26, -12.09, -1.34], ["Si", 1.33, -14.66, 1.3], ["Si", 3.97, -12.05, 4.01], ["Si", 3.9, -12.05, 1.3], ["Si", 6.69, -9.36, 4.02], ["Si", 6.67, -9.38, 1.3], ["Si", -1.38, -14.75, 1.34], ["Si", 1.32, -4.03, -4.06], ["Si", -6.73, -9.38, -4.03], ["Si", -1.39, -17.41, 1.3], ["Si", -4.04, -6.74, -4.0], ["Si", -4.06, -9.39, -4.04], ["Si", -1.36, -6.71, -1.38], ["Si", -1.37, -6.71, -4.05], ["Si", 1.33, -4.05, -1.35], ["Si", -4.03, -12.07, -1.35], ["Si", -1.4, -9.35, 1.33], ["Si", -1.37, -9.39, -1.41], ["Si", 1.3, -6.74, 1.33], ["Si", 1.32, -6.74, -1.36], ["Si", -6.73, -12.08, -1.35], ["Si", -6.74, -12.09, -4.07], ["Si", -4.04, -9.41, -1.35], ["Si", -1.28, -12.05, 1.43], ["Si", 1.33, -9.34, 4.0], ["Si", 1.3, -9.48, 1.32], ["Si", 4.04, -6.67, 4.03], ["Si", 4.0, -6.7, 1.32], ["Si", -4.02, -12.04, 1.31], ["Si", -1.41, -14.68, 4.08], ["Si", -4.03, -4.0, -1.41], ["Si", 1.22, -12.04, 3.93], ["Si", 4.0, -9.38, 6.7], ["Si", 4.03, -9.34, 4.03], ["Si", -4.07, -14.76, 4.03], ["Si", -4.04, -14.73, 1.31], ["Si", -9.42, -9.43, -4.05], ["Si", -6.74, -6.73, -1.24], ["Si", -6.75, -9.41, -1.36], ["Si", -4.08, -6.69, -1.28], ["Si", 6.71, -12.09, -9.44], ["Si", -1.37, -4.04, -1.36], ["Si", -9.44, -9.45, -1.37], ["Si", -4.08, -9.25, 1.3], ["Si", 6.71, -14.78, -6.75], ["Si", -1.47, -6.71, 1.32], ["Si", 9.4, -12.07, -6.73], ["Si", 1.33, -4.03, 1.33], ["Si", 1.33, -17.37, -9.45], ["Si", -3.97, -12.05, 4.02], ["Si", 6.7, -17.43, -4.07], ["Si", -1.38, -9.45, 3.99], ["Si", 9.4, -14.75, -4.06], ["Si", 1.32, -6.7, 4.02], ["Si", 1.36, -20.14, -6.77], ["Si", -6.73, -12.05, 1.33], ["Si", 4.01, -17.47, -6.73], ["Si", 6.65, -20.06, -4.24], ["Si", 4.02, -9.42, -9.44], ["Si", 9.4, -17.39, -4.07], ["Si", 12.09, -14.74, -1.38], ["Si", 12.12, -14.73, -4.12], ["Si", 3.97, -20.14, -4.05], ["Si", -1.41, -14.81, -12.11], ["Si", 1.33, -12.18, -9.47], ["Ni", -0.1, -16.21, -10.85], ["Ni", 2.65, -13.27, -10.95], ["Ni", 5.38, -10.74, -10.79], ["Ni", -0.03, -18.82, -8.1], ["Ni", 2.64, -16.22, -7.98], ["Ni", 5.44, -13.36, -8.03], ["Ni", 8.06, -10.74, -8.1], ["Ni", 2.65, -18.82, -5.39], ["Ni", 5.36, -16.1, -5.42], ["Ni", 8.07, -13.41, -5.39], ["Ni", 5.32, -18.77, -2.75], ["Ni", 8.04, -16.07, -2.71], ["Ni", 10.82, -13.46, -2.79], ["Ni", -2.72, -13.44, -10.76], ["Ni", -2.71, -16.1, -8.12], ["Ni", -0.1, -13.34, -8.02], ["Ni", 2.68, -10.77, -8.11], ["Ni", 5.37, -8.05, -8.11], ["Ni", -0.05, -16.13, -5.43], ["Ni", 2.67, -13.42, -5.43], ["Ni", 5.37, -10.71, -5.44], ["Ni", 0.04, -18.69, -2.65], ["Ni", 2.67, -16.07, -2.76], ["Ni", 5.37, -13.4, -2.75], ["Ni", 7.96, -10.64, -2.8], ["Ni", 5.36, -16.14, -0.04], ["Ni", 7.94, -13.45, 0.03], ["Ni", -5.41, -13.43, -8.11], ["Ni", -2.71, -10.72, -8.08], ["Ni", -2.74, -13.43, -5.41], ["Ni", 0.0, -10.73, -5.37], ["Ni", 2.68, -8.05, -5.42], ["Ni", -2.74, -16.13, -2.72], ["Ni", -0.1, -13.51, -2.81], ["Ni", 2.76, -10.67, -2.79], ["Ni", 5.36, -8.0, -2.72], ["Ni", -0.04, -16.06, -0.03], ["Ni", 2.81, -13.55, -0.05], ["Ni", 5.33, -10.72, -0.04], ["Ni", 5.32, -13.39, 2.68], ["Ni", 8.02, -10.7, 2.65], ["Ni", -5.4, -10.74, -5.41], ["Ni", -2.69, -8.08, -5.37], ["Ni", -5.4, -13.42, -2.7], ["Ni", -2.71, -10.77, -2.73], ["Ni", 0.01, -8.05, -2.73], ["Ni", 2.67, -5.37, -2.71], ["Ni", -2.69, -13.4, -0.02], ["Ni", -0.14, -10.63, -0.01], ["Ni", 2.66, -8.06, -0.02], ["Ni", -2.74, -16.1, 2.67], ["Ni", -0.04, -13.55, 2.7], ["Ni", 2.72, -10.64, 2.74], ["Ni", 5.37, -8.01, 2.67], ["Ni", 5.35, -10.71, 5.37], ["Ni", -8.08, -10.78, -2.72], ["Ni", -5.4, -8.08, -2.67], ["Ni", -2.7, -5.37, -2.71], ["Ni", -5.41, -10.73, -0.02], ["Ni", -2.67, -8.07, -0.11], ["Ni", -0.02, -5.38, -0.01], ["Ni", -5.37, -13.4, 2.65], ["Ni", -2.79, -10.64, 2.6], ["Ni", -0.03, -8.03, 2.67], ["Ni", 2.67, -5.36, 2.68], ["Ni", -2.82, -13.49, 5.45], ["Ni", 0.05, -10.59, 5.39], ["Ni", 2.69, -8.0, 5.36], ["Ni", -0.01, -0.04, -0.01], ["Cu", 1.32, -14.75, -9.47], ["Cu", 9.38, -12.05, -1.38], ["Cu", 1.34, -12.08, 1.31], ["Cu", 1.32, -12.08, -1.38], ["Cu", -1.41, -12.05, 4.05], ["Cu", 3.97, -14.74, -9.46]]}, "notes_on_the_results": {"doubts": ["In PBEsol and LDA a higher range of η moves the value by over 20%.", "The perfect crystal should give zero, but gives 1.5 µΩ·cm in r²SCAN, as the fit can take low transitions between a crystal's own bands for scattering. This value may be too high by about as much."]}, "run_times": ["relaxations with the learned potential PET-MAD, and not DFT, 4 runs (207 atoms): 30 to 50 s each on 4 vCPUs (AMD EPYC, Intel Xeon).", "PBEsol test for moments, in VASP, 4 runs (207 atoms): 1,670 to 2,152 s each on 32 vCPUs (AMD EPYC, Intel Xeon).", "PBEsol relaxation, in VASP, 4 runs (207 atoms): 783 to 1,741 s each on 32 vCPUs (AMD EPYC, Intel Xeon).", "r²SCAN single point with optical matrix elements, in VASP, 6 runs (207 atoms): 1,593 to 3,221 s each on 32 vCPUs (AMD EPYC, Intel Xeon).", "PBEsol single point with optical matrix elements, in VASP, 6 runs (207 atoms): 1,306 to 4,028 s each on 32 vCPUs (AMD EPYC, Intel Xeon).", "LDA single point with optical matrix elements, in VASP, 6 runs (207 atoms): 1,118 to 2,445 s each on 32 vCPUs (AMD EPYC, Intel Xeon)."]}